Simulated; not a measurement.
{"property": "adsorption energy", "adsorbate": "Si(NMe2)4", "adsorbate_name": "tetrakis(dimethylamino)silane", "adsorbate_formula": "C8H24N4Si", "surface": "α-cristobalite SiO₂(101) with 4.9 single silanols per nm²", "series": ["Adsorption of the dimethylaminosilanes on α-cristobalite SiO₂(101) with 4.9 single silanols per nm², changing the number of amino groups", "Adsorption of the compounds SiX4 on α-cristobalite SiO₂(101) with 4.9 single silanols per nm², changing the ligands", "Adsorption of the compounds M(NMe2)4 on α-cristobalite SiO₂(101) with 4.9 single silanols per nm², changing the central atom M", "Adsorption of Si(NMe2)4 on the metals, nitrides and oxides that meet in selective deposition, changing the surface"], "definition": "The energy of the slab with one adsorbate, less those of the relaxed clean slab and the free adsorbate, so that a negative one means binding. It has no zero-point, thermal or spin–orbit term.", "method": "Plane-wave PAW DFT, with a dipole correction and Gaussian smearing of 0.01 eV, extrapolated to none. r²SCAN+rVV10 relaxed the slabs at a cutoff of 570 eV with the Γ point. rev-vdW-DF2, RPBE-D3, HSE06-D3 and ωB97M-V are self-consistent single points on those structures, at 510 eV (570 for ωB97M-V). D3 is the dftd3 library's, with zero damping for RPBE and Becke–Johnson damping for HSE06. The free adsorbate is in a box, at Γ, relaxed from a conformer that the learned potential OrbMol chose. The DFT code's cutoffs are the middle of a smooth edge, and its single points have its search for lower electronic states. The slab's runs have no spin, and that with the adsorbate was tested for a magnetic state.", "slab": "The slab was cut from the bulk crystal, with two sheets of tetrahedra. Its lowest layers are held at the bulk's places, and their cut bonds are capped with H. Its top was annealed with the learned potential PET-MAD-S 1.6, and r²SCAN+rVV10 then chose among several forms. Its cell has 64 O, 32 Si and 16 H, and one adsorbate on one side, which is 0.61 per nm².", "search": "The learned potential PET-MAD with D3 and another learned potential proposed poses from 240 starts and 48 further moves. DFT took a few steps in 10 trials, and went on to relax 4. The search was for the whole molecule, and didn't look for its reactions, whose products may lie much lower. Starts were put in contact, so a barrier may lie between the gas and a structure here.", "known_errors": "Against 14 measured energies of small molecules on hydroxylated silica, r²SCAN+rVV10 failed our check. It missed them by 0.51 eV on average (95% of their mean), mostly binding too strongly, and changes between like cases by 0.30 eV (326%). The other methods' errors in the energies were 83% in rev-vdW-DF2, 78% in RPBE-D3, 101% in HSE06-D3 and 93% in ωB97M-V. All but one of those cases set a powder against the best site of a small patch of glass, which has deep hollows and strained Si. They leave out additions across a Si–O bond, by a rule made after the first results. On quartz, the one crystal, r²SCAN+rVV10's error was 5%. None of those adsorbates had Si. In 76 adsorptions of molecules on silicon and, less often, its oxide and nitride, mostly weak ones, the mean differences from our values corrected to CCSD(T) were 8% (0.05 eV) for r²SCAN+rVV10, 10% for rev-vdW-DF2, 12% for ωB97M-V, 15% for RPBE-D3 and 17% for HSE06-D3. In 70 random cases, two searches that were at least as thorough as this one differed by over 0.05 eV in five (by up to 1.2 eV, or about 50%), and in a sixth only one of them found a minimum with the molecule whole. So a lower structure is missed in a few per cent or more. In 25 cases, 1.3 to 2 times the area moved the energy by 0.02 eV on average (1%), and 0.19 at most. In 27 cases on nine crystalline faces, a slab half as thick again moved it by 0.01 eV on average (1%) and 0.08 at most, but on rutile TiO₂(110) the thickness moved it by up to 0.3 eV (12%).", "adsorption_energy_eV": {"r²SCAN+rVV10": -0.99, "rev-vdW-DF2": -0.87, "RPBE-D3": -0.93, "HSE06-D3": -0.99, "ωB97M-V": -0.97}, "agreement": "The 5 functionals agree on the sign. They span 0.12 eV, or 12% of r²SCAN+rVV10's value.", "log10_of_the_desorption_rate_per_s": {"about": "Only an estimate, which takes the binding energy for the barrier. Its prefactor of 1e16 per second is assumed, and could be off by two or three powers of ten. Each 0.1 eV of error in the energy is about another, and r²SCAN+rVV10 mostly binds too strongly, so the true rate is probably higher, and may lie outside the range. A reaction may come first.", "150 °C": {"r²SCAN+rVV10": 4, "range_over_the_functionals": [4, 6]}, "300 °C": {"r²SCAN+rVV10": 7, "range_over_the_functionals": [7, 8]}}, "in_r²SCAN+rVV10": {"geometry": {"about": "A bond here is a distance within 0.4 Å of the sum of two covalent radii, or 0.3 Å with H.", "binding": "No atom of it is within bonding distance of the surface. It accepts 1 hydrogen bond.", "hydrogen_bonds_ang": [{"surface O–H···N": 1.65}], "height_of_its_lowest_C_over_the_outermost_O_ang": 1.27, "its_most_changed_bonds_free_and_adsorbed_ang": {"Si–N": [[1.719, 1.76], [1.719, 1.711], [1.719, 1.712], [1.719, 1.715]], "C–N": [[1.447, 1.469], [1.447, 1.468], [1.447, 1.452], [1.446, 1.449]]}, "largest_move_in_the_slab_but_for_H_ang": {"O": 0.25}, "shortest_distance_to_its_periodic_images_ang": 6.41}, "parts_of_the_energy_eV": {"straining_the_slab": 0.22, "straining_the_adsorbate": 0.11, "between_its_periodic_images_without_the_slab": 0.0, "joining_the_two_in_those_shapes": -1.32}, "rVV10's_term_within_the_whole_eV": -0.46, "bader_charges_e": {"net_on_the_adsorbate's_atoms": 0.11, "at_its_closest_bonds_before_and_after": {"surface H (which had bonds to 1 O)": [0.62, 0.62], "adsorbate N (which had bonds to 2 C and 1 Si)": [-1.53, -1.49]}}, "dipole_of_the_free_adsorbate_debye": 0.0, "shift_of_the_vacuum_level_on_adsorption_eV": -0.58, "structure": {"about": "In Å, from the slab's nearest atom, with z along the outward normal.", "cell_ang": [[12.857, 0.0, 0.0], [-2.052, 12.692, 0.0], [0.0, 0.0, 29.0]], "adsorbate": ["Si -0.35 0.03 2.65", "C 2.36 0.62 3.04", "N 1.03 1.04 2.63", "C 1.02 2.38 2.09", "H 3.07 0.64 2.20", "H 2.34 -0.39 3.45", "H 2.76 1.29 3.81", "H 1.45 3.10 2.80", "H 0.00 2.70 1.88", "H 1.61 2.46 1.16", "C 0.83 -1.89 1.10", "N -0.35 -1.03 1.24", "C -1.57 -1.72 0.79", "H 0.78 -2.76 1.77", "H 0.92 -2.25 0.08", "H 1.74 -1.33 1.33", "H -1.64 -2.73 1.21", "H -2.45 -1.16 1.08", "H -1.56 -1.82 -0.30", "C 0.25 -0.35 5.34", "N -0.24 -0.89 4.09", "C -0.92 -2.15 4.26", "H 1.01 -1.01 5.78", "H -0.56 -0.25 6.08", "H 0.69 0.63 5.19", "H -1.26 -2.54 3.30", "H -1.80 -2.06 4.91", "H -0.25 -2.90 4.71", "C -2.34 1.53 1.33", "N -1.81 0.92 2.53", "C -2.49 1.39 3.72", "H -2.29 2.63 1.39", "H -3.39 1.27 1.17", "H -1.78 1.22 0.44", "H -2.12 0.87 4.60", "H -2.34 2.47 3.87", "H -3.57 1.21 3.65"], "nearest_atoms_of_the_slab": ["H 0.00 0.00 0.00", "H 0.16 3.24 -0.27", "H -2.57 3.80 -0.53", "O 0.25 0.56 -0.82", "H 2.69 0.61 -0.28", "O 0.79 -1.48 -2.43", "O -1.56 -0.47 -2.59", "O 3.58 0.97 -0.41", "O -0.32 4.05 -0.50", "O -0.37 -3.82 -1.85", "O -3.48 3.83 -0.85", "O 3.73 -2.65 -0.77", "Si 0.67 -3.04 -2.81", "Si -0.01 -0.08 -2.28", "O -2.90 1.73 -2.39", "O -4.07 -0.62 -1.82", "O -2.96 -3.93 -2.28", "O 2.14 -3.67 -2.61", "O -1.98 -5.53 -0.51", "Si -1.65 -4.81 -1.93", "H 4.58 -2.34 -0.44", "Si -3.03 0.16 -2.79", "O 2.48 2.47 -2.28", "O -5.62 -2.34 -0.49", "Si 3.66 -3.24 -2.28", "Si 3.80 1.62 -1.88", "Si -3.72 3.12 -2.30"]}}, "orbital_levels_from_the_vacuum_eV": {"about": "A thin slab's edges differ from a thick crystal's, and may be those of either face. An empty level within 1.2 eV of the vacuum is left out.", "r²SCAN+rVV10": {"clean_slab_over_the_whole_zone": {"highest_filled": -8.31, "lowest_empty": -1.59}, "free_adsorbate": {"highest_filled": -4.72}, "with_the_adsorbate_on_the_mesh": {"highest_filled": -5.0, "shares_of_those_on_the_adsorbate": [0.98]}}, "HSE06": {"clean_slab_over_the_whole_zone": {"highest_filled": -9.17, "lowest_empty": -1.4}, "free_adsorbate": {"highest_filled": -5.42}, "with_the_adsorbate_on_the_mesh": {"highest_filled": -5.68, "shares_of_those_on_the_adsorbate": [0.98]}}}, "runs_below": "They are those on the slab with its adsorbate, and any that ran out of memory. The references' had like inputs, and are left out with their warnings. The first steps were stopped after six on purpose, which the DFT code can call a failure.", "run_times": ["relaxations with a learned potential, and not DFT (149 atoms): 61 s on one shared H100.", "search for poses with the learned potential PET-MAD-S 1.6.0 and D3 (149 atoms): 2,612 s on 16 vCPUs (AMD EPYC).", "r²SCAN+rVV10 first steps from several poses in the DFT code, 3 runs (149 atoms): 224 to 483 s each on 8 vCPUs (AMD EPYC).", "r²SCAN+rVV10 relaxation, 4 runs (149 atoms): 216 to 423 s each on 8 vCPUs (AMD EPYC).", "r²SCAN+rVV10 single point, 2 runs (149 atoms): 151 to 328 s each on 8 vCPUs (AMD EPYC).", "rev-vdW-DF2 and RPBE single points (149 atoms): 76 s on 8 vCPUs (Intel Xeon).", "HSE06 single point (149 atoms): 12 s on one H200.", "ωB97M-V single point (149 atoms): 26 s on one H200."]}